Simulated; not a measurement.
{"formula": "MnNi4Zn", "space_group": "P-1", "property": "magnetic ground state among collinear orders", "method": {"name": "r²SCAN", "program": "dft", "known_error": "On metals of V to Ni other than oxides and halides in our tests, it told rightly whether a magnet has a net moment or is an antiferromagnet in 82 of 96, made strong magnets' net moments 14% too large on average, and gave moments to 13 of 22 that have no magnetic order. Its competing phases and elements may have used any of our builds. Put on one zero, their energies agreed within 0.13 meV per atom in nine of ten, but about one magnetic run in fifty ended in another state."}, "notes": ["The moments are spins alone, and a site's is that within a sphere whose radius is about 0.4 of its atom's shortest bond.", "A label such as Ni1 counts that element's sites, in the structure's order.", "Moments that are too large can reverse the polarisation's sign, as they do in iron.", "In our tests r²SCAN made most magnetic metals' net moments too large, a few by over half. A weak moment can be several times too large, and even a large one may not be real."], "caution": "Some of these results are doubtful; see the notes after them.", "values": {"magnetic_order": "ferromagnetic", "kind_of_order_is_decided_in_this_method": true, "net_moment_μB_per_formula_unit": 5.74, "magnetisation_T": 0.98, "site_moments_μB": {"Mn": 3.52, "Ni1": 0.61, "Ni2": 0.66, "Ni3": 0.52, "Ni4": 0.61, "Zn": -0.03}, "spin_polarisation_at_fermi_level_percent": -48, "list_of_orders": [{"order": "parallel spins", "energy_meV_per_magnetic_atom": 0}, {"order": "spins opposed in all of the Mn–Mn pairs at 2.75 Å, none at 4.19 Å, none at 4.27 Å and none at 4.37 Å", "energy_meV_per_magnetic_atom": 6.8}, {"order": "spins opposed in none of the Mn–Mn pairs at 2.75 Å, none at 4.19 Å, none at 4.27 Å and half at 4.37 Å", "energy_meV_per_magnetic_atom": 14.2}, {"order": "spins opposed in none of the Mn–Mn pairs at 2.75 Å, all at 4.19 Å, none at 4.27 Å and none at 4.37 Å", "energy_meV_per_magnetic_atom": 22}]}, "structure": {"cell": {"a": 4.367, "b": 5.645, "c": 6.189, "alpha": 111.2, "beta": 90.97, "gamma": 104.58}, "sites": [["Mn", "2i", 0.0457, 0.3627, 0.2752], ["Ni", "2i", 0.1331, 0.1345, 0.8736], ["Ni", "2i", 0.3045, 0.6286, 0.0404], ["Ni", "2i", 0.3685, 0.3833, 0.6266], ["Ni", "2i", 0.4559, 0.1134, 0.1994], ["Zn", "2i", 0.2135, 0.8765, 0.4536]], "relaxed_in": "r²SCAN", "starting_structure": "a calculated one from the Alexandria database"}, "ground_state": {"method": "r²SCAN", "program": "dft", "energy_above_hull_meV_per_atom": 94}, "notes_on_the_results": {"notes": ["By their coarse meshes of k-points, the list's energies can be several meV off.", "The polarisation is averaged over about 0.1 eV, and is negative since it favours the minority spin.", "This is the lowest state found from 18 collinear starts. The list's distances and energies, per Mn or Ni atom, are from rougher runs with fewer k-points, on the structure relaxed from parallel spins. With the two compared states relaxed and with the full k-points, the best other state lies 4.7 meV per Mn or Ni atom higher. The list leaves out further states, from +22 up."]}}